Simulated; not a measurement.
{"formula": "Rb3KAu2As2", "space_group": "Pm", "property": "orbital make-up of the electronic states", "method": {"name": "r²SCAN+rVV10, with Löwdin's projections of the states", "program": "our DFT code", "known_error": "In our tests on 61 crystals, our DFT code and VASP agreed within 0.05 eV on a centre and 1 point on a share nine times in ten, but another choice of orbitals often changes a share by 10 to 60% of itself, and typically moves a centre by 0.1 eV, or by 0.3 for an early metal's d and 0.7 for a metal's p."}, "notes": ["Our DFT code projects the states on free atoms' orbitals, made orthogonal by Löwdin's method, and our own script averages over energy, so counts and shares are approximate.", "A shell's centre is the mean energy of the middle 80% of its filled states, over all its element's atoms, and its marks are the means around their 10% and 90% points. Its count includes its share of the bonds, so a formally empty shell has one too.", "The shares of the highest filled and the lowest empty state are means over any states that are degenerate with them. Those within 0.3 eV can differ, since a flatter band nearby can outweigh that state.", "These states are calculated without spin–orbit coupling, which would split Au 5d and Rb 4p.", "The remaining notes are on the crystal's structure and ground state.", "The gap in r²SCAN+rVV10 is typically 20 to 30% too narrow, by our tests."], "caution": "Some of these results are doubtful; see the notes after them.", "values": {"filled_shells": {"Rb 4p": {"electrons_per_atom": 6.0, "centre_eV": -12.18, "lower_mark_eV": -12.5, "upper_mark_eV": -11.9}, "K 3p": {"electrons_per_atom": 6.0, "centre_eV": -15.01, "lower_mark_eV": -15.1, "upper_mark_eV": -15.0}, "Au 5d": {"electrons_per_atom": 9.7, "centre_eV": -3.83, "lower_mark_eV": -4.8, "upper_mark_eV": -2.8}, "As 4s": {"electrons_per_atom": 1.8, "centre_eV": -9.96, "lower_mark_eV": -10.9, "upper_mark_eV": -6.1}, "As 4p": {"electrons_per_atom": 4.4, "centre_eV": -1.61, "lower_mark_eV": -4.6, "upper_mark_eV": -0.3}}, "shares_within_0.3_eV_of_the_valence_band_top_percent": {"As 4p": 74, "Au 5d": 13, "the rest": 13}, "shares_within_0.3_eV_of_the_conduction_band_bottom_percent": {"As 4p": 8, "As 4s": 1, "Au 5d": 1, "the rest": 89}, "shares_of_the_highest_filled_state_percent": {"As 4p": 74, "Au 5d": 13, "the rest": 12}, "shares_of_the_lowest_empty_state_percent": {"As 4p": 3, "As 4s": 1, "the rest": 96}}, "structure": {"cell": {"a": 6.307, "b": 6.302, "c": 6.504, "beta": 106.22}, "sites": [["Rb", "1a", 0, 0, 0], ["Rb", "1a", 0.3486, 0, 0.6633], ["Rb", "1b", 0.0581, 0.5, 0.3458], ["K", "1b", 0.7106, 0.5, 0.6796], ["Au", "2c", 0.5289, 0.2503, 0.1771], ["As", "1a", 0.7772, 0, 0.4328], ["As", "1b", 0.2882, 0.5, 0.9138]], "relaxed_in": "r²SCAN+rVV10", "starting_structure": "a calculated one from the Open Quantum Materials Database"}, "ground_state": {"method": "r²SCAN+rVV10", "program": "our DFT code", "energy_above_hull_meV_per_atom": 3, "magnetic_order": "none"}, "notes_on_the_results": {"notes": ["Energies are from the valence-band top, and states are counted down to −12 eV, or −17 for Rb 4p, K 3p, As 4s and As 4p. A shell may have gaps between its marks, so its centre is a mean and needn't be a level. Weight in a distant band can pull a mark far out, and the centre too.", "The highest energy at which Rb 4p holds most of the states is −11.78 eV, and the next band begins 0.90 eV above that. The highest energy at which K 3p holds most of the states is −14.98 eV, and the next band begins 2.35 eV above that.", "The rest of the states lies in shells that aren't named, such as most elements' outer s, or in no orbital, as between the atoms. At the conduction-band bottom it is so large that the named shells are a poor description. Most metals' empty p shells aren't projected on, so their neighbours' counts and shares take in part of that weight."]}, "run_times": {"this_property": ["Our DFT code, r²SCAN+rVV10 single point with density of states (8 atoms, 4×4×4 k-mesh, 9×9×9 k-mesh for the density of states): 62 s on 16 vCPUs (Intel Xeon)."]}}